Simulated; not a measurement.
{"formula": "Nb2AlB6", "space_group": "P6/mmm", "property": "plasma frequency and Fermi velocity", "method": {"name": "r²SCAN", "program": "The DFT code and BoltzTraP2 26.3.1", "known_error": "In our tests on 28 metals, its plasma frequencies missed the measured ones by 13% in the median and were mostly too high, most of all in the magnets Fe and FeSn, at 1.7 and 2.6 times the measured."}, "notes": ["BoltzTraP2 interpolated the bands from 1232 irreducible k-points. The sums over the Fermi surface are at 300 K, without spin–orbit coupling. The plasma frequency is Drude's, unscreened. All electrons are taken to have one mean free path λ, which isn't calculated. Correlations that make electrons heavier are left out."], "structure": {"cell": {"a": 3.028, "c": 10.222}, "sites": [["Nb", "2e", 0, 0, 0.3351], ["Al", "1a", 0, 0, 0], ["B", "2d", "1/3", "2/3", 0.5], ["B", "4h", "1/3", "2/3", 0.1582]], "relaxed_in": "r²SCAN", "starting_structure": "a calculated one from the Materials Project"}, "values": {"plasma_frequency_eV": 5.66, "rms_fermi_velocity_1e5_m_per_s": 6.26, "resistivity_times_mean_free_path_1e-16_ohm_m2": 10.5, "lowest_plasma_frequency_eV": 4.95, "highest_plasma_frequency_eV": 5.98, "resistivity_times_mean_free_path_along_best_axis_1e-16_ohm_m2": 9.19, "resistivity_times_mean_free_path_along_worst_axis_1e-16_ohm_m2": 14.7}, "ground_state": {"method": "r²SCAN", "program": "dft", "energy_above_hull_meV_per_atom": 43, "magnetic_order": "none"}, "notes_on_the_results": {"notes": ["The plasma frequency is 5.98 eV in the ab plane and 4.95 along c, with a root mean square of 5.66. On their own k-mesh, these sums have 0.28 states per eV and atom at the Fermi level.", "The resistivity times λ is 9.19 × 10⁻¹⁶ Ω m² in the ab plane and 14.7 along c, with a harmonic mean of 10.5."]}, "run_times": {"this_property": ["r²SCAN single point with band energies, 2 runs (9 atoms, 676 k-points): 9 s (bands at 81 k-points) and 10 s (bands at 208 k-points) on 4 vCPUs (AMD EPYC).", "r²SCAN single point with band energies, 5 runs (9 atoms, 676 k-points): from 5 s (bands at 455 k-points) to 10 s (bands at 1,232 k-points) on 16 vCPUs (AMD EPYC), summing to 34 s.", "BoltzTraP2, band interpolation and Boltzmann transport, 4 runs (9 atoms, 4 bands): from 8 s (81 irreducible k-points) to 16 s (1,232 irreducible k-points) on 4 vCPUs (AMD EPYC), summing to 41 s.", "Together these used 13 vCPU-minutes."]}}